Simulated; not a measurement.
{"formula": "Ca7Sb3O2", "space_group": "I4/mmm", "property": "Bader charges", "method": {"name": "r²SCAN, with Bader's analysis of the density", "program": "our DFT code", "known_error": "In our tests on over 100 crystals, our DFT code's and VASP's mean charges of an element differed by 0.01 e in the median, and by about 0.3 e at most, in perchlorates, where our DFT code's match a calculation with all the electrons."}, "notes": ["Sites are numbered by element in the order of the structure's list, and are given only where an element's atoms differ by 0.05 e or more.", "A Bader charge is not an oxidation state: in a salt it's usually smaller, and in an alloy it also counts how the atoms share the space.", "Our own script averages the atoms' charges, and gives any maximum of the density on a bond between two like atoms of a non-metal or metalloid to those atoms.", "Electrons between the atoms, as in an electride, count as an atom's unless the density has a maximum there.", "The values leave out spin–orbit coupling."], "structure": {"cell": {"a": 4.708, "c": 26.18}, "sites": [["Ca", "2a", 0, 0, 0], ["Ca", "4e", 0, 0, 0.1993], ["Ca", "8g", 0, 0.5, 0.0939], ["Sb", "2b", 0, 0, 0.5], ["Sb", "4e", 0, 0, 0.3205], ["O", "4e", 0, 0, 0.0898]], "relaxed_in": "r²SCAN", "starting_structure": "a calculated one from the Alexandria database"}, "values": {"mean_charges_e": {"Ca": 1.38, "Sb": -2.19, "O": -1.55}, "charges_of_unlike_sites_e": {"Ca1": 1.35, "Ca2": 1.42, "Ca3": 1.37, "Sb1": -2.26, "Sb2": -2.16}, "mean_basin_volumes_Å3": {"Ca": 14.5, "Sb": 52.1, "O": 16.3}}, "ground_state": {"method": "r²SCAN", "program": "our DFT code", "energy_above_hull_meV_per_atom": 54, "magnetic_order": "none"}, "run_times": {"this_property": ["Our DFT code, r²SCAN single point with Bader charges (12 atoms, 324 k-points): 29 s on 4 vCPUs (AMD EPYC)."]}}